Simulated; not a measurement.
{"formula": "SrIr2", "space_group": "P6_3/mmc", "property": "relaxed structure and formation energy", "method": {"name": "r²SCAN", "program": "dft", "known_error": "On alloys and other crystals with few anions or none in our tests, it missed measured formation enthalpies by 0.05 eV per atom and volumes by 1.5% on average. Its competing phases and elements may have used any of our builds. Put on one zero, their energies agreed within 0.13 meV per atom in nine of ten, but about one magnetic run in fifty ended in another state."}, "notes": ["A learned potential took the relaxation's first steps, and DFT finished it. No distortion of lower symmetry was looked for, except any that an order of spins or orbitals brings, so the crystal may be unstable against one.", "The values with spin–orbit coupling rest on a further run, with no atom moved. All the others leave it out.", "The hull is built from a list of measured and predicted phases of these elements, in the same method. Most of those were relaxed by a learned potential and then loosely by DFT, which in a few left the potential's cell as it was.", "In our tests the cohesive energies of 22 transition metals missed by 0.4 eV per atom on average, and a compound carries its elements' errors in proportion.", "The states at the Fermi level are averaged over about 0.1 eV.", "A label such as Ir1 counts that element's sites, in the structure's order.", "The formation energy is relative to fcc Sr (ferromagnetic in r²SCAN, unlike the real metal; the moments lower that metal by about 8 meV per Sr atom) and fcc Ir."], "caution": "Some of these results are doubtful; see the notes after them.", "structure": {"cell": {"a": 5.422, "c": 8.931}, "sites": [["Sr", "4f", "1/3", "2/3", 0.0683], ["Ir", "2a", 0, 0, 0], ["Ir", "6h", 0.8311, 0.6622, 0.25]], "relaxed_in": "r²SCAN", "before_relaxation": {"source": "a calculated one from the Alexandria database", "space_group": "P6_3/mmc", "cell": {"a": 5.459, "c": 8.996}, "sites": [["Sr", "4f", "1/3", "2/3", 0.0673], ["Ir", "2a", 0, 0, 0], ["Ir", "6h", 0.8304, 0.6608, 0.25]]}}, "values": {"formation_energy_eV_per_atom": -0.323, "energy_above_hull_meV_per_atom": 56, "cohesive_energy_eV_per_atom": 5.67, "band_gap_eV": 0.0, "states_at_fermi_level_per_eV_per_atom": 0.74, "unenhanced_sommerfeld_coefficient_mJ_per_K2_per_mol_of_atoms": 1.75, "density_g_per_cm3": 13.79, "volume_Å3_per_atom": 18.95, "magnetic_order": "none", "formation_energy_with_spin_orbit_eV_per_atom": -0.327, "band_gap_with_spin_orbit_eV": 0.0, "states_at_fermi_level_with_spin_orbit_per_eV_per_atom": 0.86, "dimensions_of_bonding": 3, "is_polar": false, "nearest_neighbours_Å": {"Ir–Ir": 2.67, "Sr–Ir": 3.16}, "neighbours": {"Sr": "12 Ir (6 at 3.16, 3 at 3.19 and 3 at 3.24 Å) and 4 Sr (1 at 3.25 and 3 at 3.36 Å)", "Ir1": "6 Ir at 2.74 Å and 6 Sr at 3.19 Å [icosahedron]", "Ir2": "6 Ir (2 at 2.67, 2 at 2.74 and 2 at 2.75 Å) and 6 Sr (4 at 3.16 and 2 at 3.24 Å) [icosahedron]"}, "lowest_mixture_of_other_formulas": [{"formula": "Sr2Ir3", "space_group": "Cmce", "share_of_atoms": 0.833, "formation_energy_eV_per_atom": -0.33, "structure_is_from": "OQMD"}, {"formula": "Ir", "share_of_atoms": 0.167}], "energy_above_that_mixture_meV_per_atom": -48}, "measured": ["Measured on SrIr2 (Fd-3m): Sommerfeld coefficient 5.17 mJ/(K² mol of atoms) (by heat capacity, on a polycrystal).", "Measured on SrIr2 (Fd-3m): band gap 0 eV (a metal, no gap).", "Measured on SrIr2 (Laves, Fd-3m): band gap 0 eV (a metal, no gap)."], "notes_on_the_results": {"notes": ["The crystal lies 56 meV per atom above another structure of this formula, one from our own calculations in space group P4_132. That structure has a formation energy of −0.379 eV per atom and 24.2 Å³ per atom, and is listed with 12 atoms in its primitive cell. On its own mesh of k-points, that structure's gap is zero in r²SCAN.", "Another structure of this formula, one from the Materials Project in space group Fd-3m, lies 4 meV per atom below the crystal, which counts as a tie, and has nearly the same volume.", "The relaxed crystal is itself among the listed phases, one built by analogy with a form of MgIr₂.", "No lower state came from starting with parallel or opposed spins."]}, "run_times": {"relaxation_and_ground_state": ["The learned potential PET-MAD, first guess at the structure, which DFT may not use (12 atoms): 9 s on 4 vCPUs (AMD EPYC).", "r²SCAN single point, 9 runs (12 atoms): from 10 s (196 k-points, light settings) to 31 s (196 k-points, spin-polarised, light settings) on 4 vCPUs (AMD EPYC), summing to 2.5 min.", "r²SCAN single point, 4 runs (spin-polarised, light settings): from 9 s to 20 s (both of those: 12 atoms, 196 k-points) on 16 vCPUs (AMD EPYC), summing to 66 s.", "r²SCAN relaxation (12 atoms, 245 k-points, 5 steps): 7 s on 16 vCPUs (AMD EPYC).", "r²SCAN single point with band energies (12 atoms, 320 k-points, bands at 95 k-points): 12 s on 16 vCPUs (AMD EPYC).", "r²SCAN single point with density of states (12 atoms, 108 k-points, 864-point k-mesh for the density of states): 27 s on 4 vCPUs (AMD EPYC).", "r²SCAN+SOC single point with density of states (12 atoms, 108 k-points, 864-point k-mesh for the density of states): 48 s on 16 vCPUs (Intel Xeon).", "Together these used 48 vCPU-minutes."]}}